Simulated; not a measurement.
{"formula": "La3Zn2Sn", "space_group": "P-3m1", "property": "plasma frequency and Fermi velocity", "method": {"name": "r²SCAN", "program": "The DFT code and BoltzTraP2 26.3.1", "known_error": "In our tests on 28 metals, its plasma frequencies missed the measured ones by 13% in the median and were mostly too high, most of all in the magnets Fe and FeSn, at 1.7 and 2.6 times the measured."}, "notes": ["BoltzTraP2 interpolated the bands from 204 irreducible k-points. The sums over the Fermi surface are at 300 K, without spin–orbit coupling. The plasma frequency is Drude's, unscreened. All electrons are taken to have one mean free path λ, which isn't calculated. Correlations that make electrons heavier are left out."], "structure": {"cell": {"a": 5.402, "c": 13.413}, "sites": [["La", "2c", 0, 0, 0.2406], ["La", "2d", "1/3", "2/3", 0.0771], ["La", "2d", "1/3", "2/3", 0.5852], ["Zn", "1a", 0, 0, 0], ["Zn", "1b", 0, 0, 0.5], ["Zn", "2d", "1/3", "2/3", 0.8449], ["Sn", "2d", "1/3", "2/3", 0.3314]], "relaxed_in": "r²SCAN", "starting_structure": "a calculated one from the Alexandria database"}, "values": {"plasma_frequency_eV": 2.56, "rms_fermi_velocity_1e5_m_per_s": 2.81, "resistivity_times_mean_free_path_1e-16_ohm_m2": 24.8, "lowest_plasma_frequency_eV": 2.24, "highest_plasma_frequency_eV": 2.71, "resistivity_times_mean_free_path_along_best_axis_1e-16_ohm_m2": 22.1, "resistivity_times_mean_free_path_along_worst_axis_1e-16_ohm_m2": 33.0}, "ground_state": {"method": "r²SCAN", "program": "dft", "energy_above_hull_meV_per_atom": 70, "magnetic_order": "none"}, "notes_on_the_results": {"notes": ["The plasma frequency is 2.71 eV in the ab plane and 2.24 along c, with a root mean square of 2.56. On their own k-mesh, these sums have 0.90 states per eV and atom at the Fermi level.", "The resistivity times λ is 22.1 × 10⁻¹⁶ Ω m² in the ab plane and 33.0 along c, with a harmonic mean of 24.8."]}, "run_times": {"this_property": ["r²SCAN single point with band energies (12 atoms, 144 k-points, bands at 31 k-points): 28 s on 4 vCPUs (AMD EPYC).", "r²SCAN single point with band energies, 4 runs (12 atoms, 144 k-points): from 16 s (bands at 69 k-points) to 48 s (bands at 320 k-points) on 16 vCPUs (AMD EPYC), summing to 2.1 min.", "BoltzTraP2, band interpolation and Boltzmann transport, 3 runs (12 atoms, 8 bands): from 2 s (31 irreducible k-points) to 4 s (69 irreducible k-points) on 4 vCPUs (AMD EPYC), summing to 9 s.", "Together these used 36 vCPU-minutes."]}}